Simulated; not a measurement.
{"formula": "Rb3Tl2I5", "space_group": "C2/m", "property": "point defect", "of": {"defect": "Pb on Tl's site"}, "method": {"name": "DD-RSH-CAM supercell at one k-point, with the atoms held where r²SCAN+rVV10 left them after a search in PBEsol, and corrected for its size", "program": "VASP 6.6.1, with our DFT code for the band gap and the permittivities, and pydefect 0.10.1 for the correction", "known_error": "Seventeen donors' levels were 0.19 eV from measured ones on average, but the six deeper than 0.1 eV were 0.4 off and the worst 1.7."}, "notes": ["Charges from +1 to −3 were calculated, in a supercell of 50 atoms whose images lie 12.4 Å apart. There, at one mean-value k-point, away from Γ, VASP relaxed 22 defect structures with PBEsol, and then, with r²SCAN+rVV10, the best at each charge that the defect held. A relaxation stops, often at its first step in the second functional, once it is predicted to gain under 4 meV more in the first or 8 meV in the second, and that gain is counted. One that runs out of steps may have up to 50 meV left. The size correction (after Kumagai and Oba) uses a static permittivity of 6.9 to 8.9 by axis.", "Each charge's spin was chosen at a k-point that splits degenerate levels, and in PBEsol unless another came close there, so a higher one may be the true one. Only the nearest neighbours are listed, so longer bonds may be left out.", "The remaining notes are on the crystal's structure and ground state.", "Without spin–orbit coupling, the gap in r²SCAN+rVV10 of a halide of Tl or Pb is typically about 10% too narrow.", "With spin–orbit coupling a gap in r²SCAN+rVV10 is usually too narrow, so it needn't be nearer the real one than the gap without."], "caution": "Some of these results are doubtful; see the notes after them.", "structure": {"cell": {"a": 16.777, "b": 5.072, "c": 12.377, "beta": 119.38}, "sites": [["Rb", "2a", 0, 0, 0], ["Rb", "4i", 0.2038, 0, 0.7958], ["Tl", "4i", 0.4021, 0, 0.5961], ["I", "2c", 0, 0, 0.5], ["I", "4i", 0.1962, 0, 0.3111], ["I", "4i", 0.402, 0, 0.1075]], "relaxed_in": "r²SCAN+rVV10", "starting_structure": "a calculated one from the Alexandria database"}, "values": {"host_band_gap_eV": 4.81, "stable_charges": [1, 0, -1, -2, -3], "transition_levels": [{"charges": "+1/0", "above_valence_band_eV": 3.52, "below_conduction_band_eV": 1.29}, {"charges": "0/-1", "above_valence_band_eV": 3.58, "below_conduction_band_eV": 1.23}, {"charges": "-1/-2", "above_valence_band_eV": 4.27, "below_conduction_band_eV": 0.54}, {"charges": "-2/-3", "above_valence_band_eV": 4.76, "below_conduction_band_eV": 0.04}]}, "ground_state": {"method": "r²SCAN+rVV10", "program": "our DFT code", "energy_above_hull_meV_per_atom": 13, "magnetic_order": "none"}, "notes_on_the_results": {"notes": ["VASP then ran DD-RSH-CAM on five of the defect's structures and on the perfect cell, with the atoms held. Those are the states that were stable in r²SCAN or might become so, and the hybrid hasn't tested any other charge. The valence-band top is the perfect cell's highest level, moved by r²SCAN's step from its k-point to the true top, and the gap of 4.8 eV is DD-RSH-CAM's by our DFT code. These values leave out spin–orbit coupling, which narrows the ground state's gap by 0.44 eV. DD-RSH-CAM's share of exact exchange falls from 100% at short range to 28% at long range, which is the inverse of the crystal's electronic permittivity, and is half way between at 0.4 Å.", "As the Fermi level rises through the gap, the defect's charge goes from +1 to 0, then −1, then −2, then −3. (+1/0) lies 3.52 eV above the valence-band top and 1.29 eV below the conduction-band bottom. (0/−1) lies 3.58 eV above the valence-band top and 1.23 eV below the conduction-band bottom. (−1/−2) lies 4.27 eV above the valence-band top and 0.54 eV below the conduction-band bottom. (−2/−3) lies 4.76 eV above the valence-band top and 0.04 eV below the conduction-band bottom.", "Counting from the valence-band top, the study from r²SCAN+rVV10's energies, in HSE06's gap of 3.8 eV, has (+1/0) at 2.88 eV; (0/−1) at 2.94 eV; (−1/−2) at 3.64 eV. That puts (+1/0) 0.92 eV, (0/−1) 0.86 eV and (−1/−2) 0.17 eV below HSE06's conduction-band bottom.", "At a charge of +1, it has 6 I at 3.24 to 3.29 Å, where Tl had 6 I at 3.52 Å. At a charge of 0, with one unpaired electron and 81% of the atoms' spin on one Pb, it has 6 I at 3.31 to 3.87 Å, where Tl had 6 I at 3.52 Å. At a charge of −1, with two unpaired electrons and 69% of the atoms' spin on one Pb, it has 2 I at 3.24 Å and 1 Tl at 3.28 Å, where Tl had 6 I at 3.52 Å (of which 4 I are now 4.17 to 4.75 Å away), and lies 1.5 Å off the site. At a charge of −2, with one unpaired electron and 72% of the atoms' spin on one Pb, it has 1 I at 3.04 Å and 2 Tl at 3.28 to 3.31 Å, where Tl had 6 I at 3.52 Å (of which 5 I are now 4.10 to 5.10 Å away), and lies 1.5 Å off the site, and one I atom has moved 1.1 Å away from the defect's site. At a charge of −3, it has 2 Tl at 3.09 Å, 1 I at 3.10 Å and 2 Rb at 3.82 to 3.88 Å, where Tl had 6 I at 3.52 Å (of which 5 I are now 4.29 to 5.17 Å away), and lies 1.6 Å off the site, and one I atom has moved 1.2 Å away from the defect's site.", "At a charge of −3 at least one starting structure didn't settle, or rearranged the whole cell, and is left out. Spin–orbit coupling is left out, and could move a level in the 6p shell of Pb by half an eV or more, though hardly one in its 6s shell. That near the conduction-band bottom, and at so high a charge, (−2/−3) may not lie in the gap at all, given the error of the correction for the cell's size.", "The charge 0 is stable by only 0.03 eV, which is within this method's error, so it may not be stable at all. In the study in r²SCAN, the last electron at a charge of −2 and −3 is bound hardly more deeply, if at all, than one that traps itself in the perfect crystal, which gains 0.31 eV with its self-interaction avoided. So it may belong or pass to the host, and those charges may not be stable."]}, "run_times": {"this_property": ["Our DFT code, r²SCAN DFPT permittivity and Born charges with their ground state (10 atoms, 20 k-points, further k-points of its own for the field's response): 24 s on 16 vCPUs (Intel Xeon).", "Our DFT code, RPA@r²SCAN dielectric matrix at one q-point with its ground state (10 atoms, 3 k-points, 1,914 empty bands, 150 eV screening cutoff): 36 s on 16 vCPUs (AMD EPYC).", "Our DFT code, DD-RSH-CAM single point (10 atoms, 16 k-points): 50 s on 16 vCPUs (AMD EPYC).", "Our DFT code, DD-RSH-CAM's screened stand-in single point with band energies (10 atoms, 16 k-points, bands at 4 k-points): 2.9 min on 16 vCPUs (Intel Xeon).", "Our DFT code, r²SCAN single point, 2 runs (10 atoms): 10 s (20 k-points) and 22 s (108 k-points) on 4 vCPUs (Intel Xeon).", "Our DFT code, r²SCAN single point with band energies (10 atoms, 20 k-points, bands at 62 k-points): 12 s on 16 vCPUs (Intel Xeon).", "Our DFT code, r²SCAN single point with band energies, 2 runs (10 atoms): 16 s (54 k-points, bands at 4 k-points) and 44 s (20 k-points, bands at 44 k-points) on 4 vCPUs (Intel Xeon).", "Our DFT code, HSE06 single point with band energies (10 atoms, 16 k-points, bands at 4 k-points): 77 s on 16 vCPUs (AMD EPYC).", "Our DFT code, r²SCAN DFPT Γ-point phonons, permittivity and Born charges with their ground state (10 atoms, 20 k-points, further k-points of its own for the field's response): 71 s on 16 vCPUs (Intel Xeon).", "pydefect, finite-size charge corrections, 27 runs: 1 to 4 s each on 4 vCPUs, summing to 58 s.", "Its runs, timed or not, include those on the perfect crystal, and the semilocal search for the defect's structures."]}}